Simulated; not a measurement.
{"formula": "MgNbIr2", "space_group": "I4/mmm", "property": "Mössbauer parameters", "of": {"nucleus": "193Ir"}, "method": {"name": "r²SCAN", "program": "dft", "known_error": "These runs use's own PAW data, which differ from the ground state's."}, "notes": ["Spin–orbit coupling is left out, which can move the gradients at and beside Ir. In our tests it moved some heavy elements' by next to nothing, and Bi's in Bi₂Se₃ by over half."], "values": {"sites": {"Ir": {"isomer_shift_mm_per_s": 0.81, "quadrupole_splitting_mm_per_s": 1.23, "Vzz_1e21_V_per_m2": 8.0, "asymmetry": 0, "Vzz_axis": "along c"}}}, "structure": {"cell": {"a": 4.21, "c": 6.973}, "sites": [["Mg", "2a", 0, 0, 0], ["Nb", "2b", 0, 0, 0.5], ["Ir", "4d", 0, 0.5, 0.25]], "relaxed_in": "r²SCAN", "starting_structure": "a calculated one from the Alexandria database"}, "ground_state": {"method": "r²SCAN", "program": "dft", "energy_above_hull_meV_per_atom": 0, "magnetic_order": "none", "kind_of_order_is_decided_in_this_method": null}, "notes_on_the_results": {"notes": ["The parameters are for atoms at rest. Velocities are for the γ ray of 73 keV. The splitting has the sign of eQVzz, for the ground level's tabulated quadrupole moment Q of +751 mb (Stone, IAEA, INDC(NDS)-0833, 2021).", "By Löwdin's projections in the DFT code, Ir's d orbitals hold 8.14 electrons, and dxy + dx²−y² − (dxz + dyz)/2 − dz² is −0.12, with z along the axis of Vzz. These counts move charge from anions to cations, so they compare only between sites with like neighbours, and to about 0.03 electron. A positive imbalance makes Vzz more positive, but uneven p orbitals, which aren't counted, often outweigh it.", "The isomer shift is against Ir metal, from the density at the nucleus by a straight line that is fitted to the measured shifts of 7 sites. So few sites make the known error itself unsure, and five of them are complex ions, which we calculated in salts of our own choice.", "The remaining notes are on the crystal's structure and ground state.", "The crystal's relaxation began in space group Fm-3m with 4 atoms in the primitive cell, and didn't keep that symmetry.", "We don't give a verdict on whether the magnetic order is decided, which is in doubt."]}, "run_times": {"this_property": ["r²SCAN single point with electric field gradients (8 atoms, 3,136 k-points): 69 s on 4 vCPUs (Intel Xeon).", "r²SCAN single point with electric field gradients on a coarser k-mesh as a check (8 atoms, 1,452 k-points): 60 s on 4 vCPUs (Intel Xeon).", "r²SCAN single point (8 atoms, 1,728 k-points): 46 s on 4 vCPUs (Intel Xeon).", "Together these used 12 vCPU-minutes."]}}